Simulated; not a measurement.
{"conductor": "NbP (TaAs type)", "space_group": "I4_1md (109)", "shape": "a free-standing (112) film whose faces are the two unlike sides of one cut, with the upper ending in Nb", "atoms_in_the_bare_cut's_repeat": "Nb10P10", "cover_on_the_upper_face": "O", "nominal_thickness_nm_at_r²SCAN's_lattice": 1.09, "series": ["The (112) films of NbP (TaAs type) whose faces are the two unlike sides of one cut, with the upper ending in Nb, with O on the upper face", "Covers on the 1.09 nm (112) film of NbP (TaAs type) whose faces are the two unlike sides of one cut, with the upper ending in Nb"], "about": "The ballistic conductance counts the channels that are open along the current, with the atoms at rest. It's the most that this perfect periodic structure could pass, with ideal contacts, and isn't a resistivity: a real line conducts far less once it's longer than a mean free path, and roughness can scatter its surface's states most.", "method": "Plane-wave PAW DFT in VASP, in r²SCAN, PBEsol, RPBE and PBEsol+SOC, at 450 eV, with the datasets O, P and Nb_pv, about 13 Å of vacuum and no dipole correction. The structure is r²SCAN's, and in PBEsol and RPBE it's scaled evenly to that method's own bulk volume, without being relaxed again. PBEsol+SOC adds spin–orbit coupling to PBEsol's converged potential, without further self-consistency. The self-consistent run, which gives the work function, has a Gaussian smearing of 0.06 eV, and k-points that span 60 Å or more. In its fixed potential we took the bands and their slopes at 260 k-points in r²SCAN. Our own script then continued each level linearly across its cell of that mesh, found the chemical potential at 300 K, and averaged the number of open channels over the electrons' energies. The bulk's values are calculated likewise, along the same direction, with our tests' finer mesh and shorter step, which may still leave them a few per cent too high. The nominal thickness is that of a layer that holds the conductor's atoms at the bulk's mean volume for an atom. The adsorption energy is over the bare film and half of a molecule of O2, at 0 K and with no zero-point energy, so a negative one binds. 1 fΩ m² is 10⁻¹⁵ Ω m², and one quantum is 77.5 µS.", "structure_found_by": "It's a flat cut through the crystal. It keeps r²SCAN's bulk lattice along its plane, in the shortest repeat. PBEsol relaxed all its atoms, both as cut and from a shaken start with no symmetry. The shaken one ended no lower, to within 7 meV, so r²SCAN then relaxed the other. Longer repeats and other packings weren't searched, so it needn't be the lowest form, and a real film might reconstruct or break up. One O atom in each repeat was then set on the upper face at 6 places in turn, and the whole film was shaken and relaxed in PBEsol. Those ended up to 1.17 eV apart, and r²SCAN relaxed the lowest, in any symmetry that it nearly had and that cost it no energy. Other coverages, other orders and starts beneath the face weren't tried. The cover has one atom in each repeat of the bare film, or 3.4 per nm². It's perfectly ordered, so it changes the bands but scatters nothing. Its atoms lie 4.7 Å apart, in rows that are 6.2 Å apart and run at 0° to [1-10] and 90° to [11-1]. r²SCAN's relaxation has 0.1 eV of smearing, and k-points that span 40 Å or more. With those it also tried a start with parallel moments and one with mixed signs. No moment of 0.1 μB stayed that lowers the cell by 3 meV, so the final runs start with no spin. The bare film, with which it's compared, is magnetic.", "tests": "Our sums gave free electrons' exact conductance within 1% in one, two and three dimensions, but they can miscount at a node or a small gap, usually upwards, unless the mesh there is very fine. Several metals' bulk conductances are within about 1% of those that a second code, our DFT code, gave by another method, and CoSi's and CuAl2's within 3%. A finer mesh moved most tested bulks' by at most about 1%. In seven films, of Cu, Ru, Mo, NiAl, MoP, CoSi and NbAs, a cutoff of 600 eV, 5 Å more vacuum, denser k-points or a finer mesh for the bands moved r²SCAN's conductance by at most 1.1%, its excess energy by 0.4% and its work function by 0.03 eV (0.7%). ", "lab_check": "The conductance hasn't been checked against measurements. The work functions missed our check, on 24 clean faces of ten elements, in films of 1.5 nm or more, against Derry, Kern and Worth's recommended values (as arXiv:1902.07811 quotes them). On average r²SCAN's were 0.28 eV (5.9%) off, PBEsol's 0.20 eV (4.2%) and RPBE's 0.41 eV (8.7%), mostly too low, where our mark was 5%. Their changes between faces were 38 to 43% off, against a mark of 35%, though about 89% had the right sign.", "doubts": ["Some of these results are doubtful; see the notes after them."], "results": {"r²SCAN": {"ballistic_conductance_along": {"[1-10]": {"in_quanta_of_2e2_over_h_per_nm_of_width": 1.97, "per_area_of_the_cross_section_per_fOhm_m2": 0.139, "the_bulk's_per_fOhm_m2": 0.0623, "over_the_bulk's": 2.24, "over_the_bare_film's": 0.807, "quanta_with_the_chemical_potential_shifted_by_eV": {"-0.2": 1.54, "-0.1": 1.53, "+0.1": 2.1, "+0.2": 2.98}, "conductivity_over_the_bulk's_if_all_states_had_one_lifetime": 0.689}, "[11-1]": {"in_quanta_of_2e2_over_h_per_nm_of_width": 2.18, "per_area_of_the_cross_section_per_fOhm_m2": 0.154, "the_bulk's_per_fOhm_m2": 0.035, "over_the_bulk's": 4.41, "over_the_bare_film's": 0.73, "quanta_with_the_chemical_potential_shifted_by_eV": {"-0.2": 1.97, "-0.1": 2.2, "+0.1": 1.94, "+0.2": 2.63}, "conductivity_over_the_bulk's_if_all_states_had_one_lifetime": 2.34}}, "density_of_states_at_the_chemical_potential_per_eV_and_atom_of_the_conductor": 0.43, "the_bulk's_density_of_states": 0.0444, "mean_of_the_two_faces'_work_functions_eV": 4.62, "adsorption_energy_eV_per_atom": -4.19}, "PBEsol": {"lengths_scaled_by": 0.9912, "ballistic_conductance_along": {"[1-10]": {"in_quanta_of_2e2_over_h_per_nm_of_width": 2.05, "per_area_of_the_cross_section_per_fOhm_m2": 0.147, "the_bulk's_per_fOhm_m2": 0.0672, "over_the_bulk's": 2.18, "over_the_bare_film's": 0.556, "quanta_with_the_chemical_potential_shifted_by_eV": {"-0.2": 1.65, "-0.1": 1.81, "+0.1": 2.22, "+0.2": 3.3}, "conductivity_over_the_bulk's_if_all_states_had_one_lifetime": 0.722}, "[11-1]": {"in_quanta_of_2e2_over_h_per_nm_of_width": 2.29, "per_area_of_the_cross_section_per_fOhm_m2": 0.164, "the_bulk's_per_fOhm_m2": 0.0378, "over_the_bulk's": 4.33, "over_the_bare_film's": 0.959, "quanta_with_the_chemical_potential_shifted_by_eV": {"-0.2": 1.75, "-0.1": 2.3, "+0.1": 2.14, "+0.2": 2.81}, "conductivity_over_the_bulk's_if_all_states_had_one_lifetime": 2.31}}, "density_of_states_at_the_chemical_potential_per_eV_and_atom_of_the_conductor": 0.414, "the_bulk's_density_of_states": 0.0478, "mean_of_the_two_faces'_work_functions_eV": 4.66, "adsorption_energy_eV_per_atom": -4.15}, "RPBE": {"lengths_scaled_by": 1.0047, "ballistic_conductance_along": {"[1-10]": {"in_quanta_of_2e2_over_h_per_nm_of_width": 2.0, "per_area_of_the_cross_section_per_fOhm_m2": 0.141, "the_bulk's_per_fOhm_m2": 0.0644, "over_the_bulk's": 2.18, "over_the_bare_film's": 0.564, "quanta_with_the_chemical_potential_shifted_by_eV": {"-0.2": 1.57, "-0.1": 1.68, "+0.1": 2.22, "+0.2": 3.12}, "conductivity_over_the_bulk's_if_all_states_had_one_lifetime": 0.689}, "[11-1]": {"in_quanta_of_2e2_over_h_per_nm_of_width": 2.23, "per_area_of_the_cross_section_per_fOhm_m2": 0.157, "the_bulk's_per_fOhm_m2": 0.0364, "over_the_bulk's": 4.3, "over_the_bare_film's": 0.969, "quanta_with_the_chemical_potential_shifted_by_eV": {"-0.2": 1.71, "-0.1": 2.2, "+0.1": 2.08, "+0.2": 2.76}, "conductivity_over_the_bulk's_if_all_states_had_one_lifetime": 2.24}}, "density_of_states_at_the_chemical_potential_per_eV_and_atom_of_the_conductor": 0.45, "the_bulk's_density_of_states": 0.0503, "mean_of_the_two_faces'_work_functions_eV": 4.46, "adsorption_energy_eV_per_atom": -3.77}, "PBEsol+SOC": {"lengths_scaled_by": 0.9912, "ballistic_conductance_along": {"[1-10]": {"in_quanta_of_2e2_over_h_per_nm_of_width": 2.05, "per_area_of_the_cross_section_per_fOhm_m2": 0.146, "the_bulk's_per_fOhm_m2": 0.0602, "over_the_bulk's": 2.42, "over_the_bare_film's": 0.555, "quanta_with_the_chemical_potential_shifted_by_eV": {"-0.2": 1.66, "-0.1": 1.8, "+0.1": 2.21, "+0.2": 3.26}, "conductivity_over_the_bulk's_if_all_states_had_one_lifetime": 0.839}, "[11-1]": {"in_quanta_of_2e2_over_h_per_nm_of_width": 2.29, "per_area_of_the_cross_section_per_fOhm_m2": 0.163, "the_bulk's_per_fOhm_m2": 0.0344, "over_the_bulk's": 4.75, "over_the_bare_film's": 0.981, "quanta_with_the_chemical_potential_shifted_by_eV": {"-0.2": 1.74, "-0.1": 2.29, "+0.1": 2.07, "+0.2": 2.6}, "conductivity_over_the_bulk's_if_all_states_had_one_lifetime": 2.74}}, "density_of_states_at_the_chemical_potential_per_eV_and_atom_of_the_conductor": 0.415, "the_bulk's_density_of_states": 0.0472}}, "agreement_on_the_conductance_per_area": {"[1-10]": {"range_across_methods_as_percent_of_their_mean": 5, "it_is": "above the bulk's in every method"}, "[11-1]": {"range_across_methods_as_percent_of_their_mean": 6, "it_is": "above the bulk's in every method"}}, "inside_the_film": {"about": "In r²SCAN. The shares of the conductance along [1-10] weigh each state by its projections on the atoms' spheres, which favour d orbitals.", "layers": 10, "spacings_of_the_top_layers_in_the_bulk_and_here_A": [[0.363, 0.304], [1.827, 1.859], [0.363, 0.375]], "the_cover": {"atoms_per_nm2": 3.4, "height_over_the_conductor's_highest_atom_A": 1.24, "bonds_within_1.25_times_its_shortest_A": {"Nb": [1.95, 2.01]}, "percent_of_the_conductance": 1.4}, "percent_of_the_conductance_by_layer_from_the_top": [["Nb2", 18.2], ["P2", 1.5], ["Nb2", 13.6], ["P2", 0.8], ["Nb2", 10.9], ["P2", 1.0], ["Nb2", 12.9], ["P2", 1.0], ["Nb2", 36.5], ["P2", 2.2]]}, "structure_in_r²SCAN": {"repeat_A": [[4.7377, 0.0, 0.0], [0.0, 6.2069, 0.0]], "currents'_directions": {"[1-10]": [1.0, 0.0, 0.0], "[11-1]": [0.0, -1.0, 0.0]}, "atoms_A": [["P", 1.225, 5.832, 7.446], ["P", 2.555, 2.731, 7.447], ["Nb", 3.643, 0.523, 7.95], ["Nb", 0.134, 3.628, 7.949], ["P", 3.689, 4.959, 9.694], ["P", 0.09, 1.854, 9.69], ["Nb", 1.304, 5.85, 10.023], ["Nb", 2.476, 2.743, 10.025], ["P", 1.298, 4.058, 11.876], ["P", 2.48, 0.957, 11.885], ["Nb", 3.678, 4.949, 12.251], ["Nb", 0.104, 1.84, 12.241], ["P", 3.662, 3.166, 14.059], ["P", 0.122, 0.075, 14.067], ["Nb", 1.309, 4.07, 14.423], ["Nb", 2.491, 0.917, 14.454], ["P", 1.307, 2.306, 16.158], ["P", 2.362, 5.333, 16.436], ["Nb", 3.645, 3.027, 16.588], ["Nb", -0.052, 0.229, 16.615], ["O", -0.895, 1.48, 17.854]]}, "notes_on_the_results": {"doubts": ["Of the bare film. It has moments in r²SCAN, unlike the bulk in these runs. r²SCAN tends to overestimate a metal's moments, so they may be too large or spurious.", "Of the bare film. The methods differ by over half on the largest moment, which is part of their spread."]}, "run_times": ["r²SCAN relaxation of a bulk crystal, in VASP, 2 runs (4 atoms): 45 to 303 s each on 16 vCPUs (AMD EPYC, Intel Xeon).", "r²SCAN bands of a bulk crystal, in VASP (4 atoms): 7,764 s on 32 vCPUs (AMD EPYC).", "PBEsol relaxation of a bulk crystal, in VASP, 2 runs (4 atoms): 20 to 93 s each on 16 vCPUs (AMD EPYC).", "PBEsol bands of a bulk crystal, in VASP (4 atoms): 2,304 s on 32 vCPUs (AMD EPYC).", "RPBE relaxation of a bulk crystal, in VASP, 2 runs (4 atoms): 23 to 115 s each on 16 vCPUs (AMD EPYC).", "RPBE bands of a bulk crystal, in VASP (4 atoms): 3,705 s on 32 vCPUs (AMD EPYC).", "PBEsol bands with spin–orbit coupling of a bulk crystal, in VASP (4 atoms): 16,345 s on 32 vCPUs (Intel Xeon).", "PBEsol relaxation of a film, in VASP, 9 runs (20 to 21 atoms): 216 to 2,333 s each on 32 vCPUs (AMD EPYC, Intel Xeon).", "r²SCAN relaxation of a film, in VASP, 3 runs (20 to 21 atoms): 1,947 to 4,030 s each on 32 vCPUs (AMD EPYC, Intel Xeon).", "r²SCAN single point of a film, in VASP, 6 runs (20 to 21 atoms): 1,345 to 6,972 s each on 32 vCPUs (AMD EPYC, Intel Xeon).", "r²SCAN bands of a film, in VASP, 2 runs (20 to 21 atoms): 5,839 to 6,947 s each on 32 vCPUs (Intel Xeon).", "r²SCAN single point of a bulk crystal, in VASP (4 atoms): 1,030 s on 16 vCPUs (AMD EPYC).", "PBEsol bands of a film, in VASP, 2 runs (20 to 21 atoms): 1,859 to 2,132 s each on 32 vCPUs (AMD EPYC, Intel Xeon).", "PBEsol single point of a film, in VASP, 2 runs (20 atoms): 741 to 889 s each on 32 vCPUs (AMD EPYC, Intel Xeon).", "PBEsol single point of a bulk crystal, in VASP (4 atoms): 200 s on 16 vCPUs (Intel Xeon).", "RPBE bands of a film, in VASP, 2 runs (20 to 21 atoms): 2,396 to 3,518 s each on 32 vCPUs (AMD EPYC).", "RPBE single point of a film, in VASP, 2 runs (20 atoms): 709 to 965 s each on 32 vCPUs (AMD EPYC, Intel Xeon).", "RPBE single point of a bulk crystal, in VASP (4 atoms): 369 s on 16 vCPUs (AMD EPYC).", "PBEsol bands with spin–orbit coupling of a film, in VASP, 2 runs (20 to 21 atoms): 5,142 to 10,959 s each on 32 vCPUs (AMD EPYC).", "PBEsol relaxation of a film, in VASP, which ended unfinished (21 atoms): 2,383 s on 32 vCPUs (AMD EPYC).", "r²SCAN relaxation of a molecule, in VASP, 2 runs (2 atoms): 24 to 63 s each on 16 vCPUs (AMD EPYC).", "r²SCAN single point of a molecule, in VASP (2 atoms): 34 s on 16 vCPUs (AMD EPYC).", "PBEsol relaxation of a molecule, in VASP, 2 runs (2 atoms): 14 to 30 s each on 16 vCPUs (AMD EPYC).", "PBEsol single point of a molecule, in VASP (2 atoms): 14 s on 16 vCPUs (AMD EPYC).", "RPBE relaxation of a molecule, in VASP, 2 runs (2 atoms): 17 to 28 s each on 16 vCPUs (AMD EPYC).", "RPBE single point of a molecule, in VASP (2 atoms): 13 s on 16 vCPUs (AMD EPYC)."]}